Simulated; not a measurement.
{"formula": "In4VCl6", "space_group": "P4/mnc", "property": "relaxed structure and formation energy", "method": {"name": "r²SCAN+U+rVV10 (U = 1 eV on V)", "program": "dft", "known_error": "On oxides and halides with a U in our tests, it missed measured formation enthalpies by 0.03 eV per atom and volumes by 2% on average. Its competing phases and elements may have used any of our builds. Put on one zero, their energies agreed within 0.13 meV per atom in nine of ten, but about one magnetic run in fifty ended in another state."}, "notes": ["A learned potential took the relaxation's first steps, and DFT finished it. No distortion of lower symmetry was looked for, except any that an order of spins or orbitals brings, so the crystal may be unstable against one.", "The hull is built from a list of measured and predicted phases of these elements, in the same method. Most of those were relaxed by a learned potential and then loosely by DFT, which in a few left the potential's cell as it was.", "The energies of the metals with a U, and of O₂, F₂ and Cl₂, each have a shift that is fitted to measured formation enthalpies.", "A label such as Cl1 counts that element's sites, in the structure's order.", "The formation energy is relative to fcc In, V's fitted energy and Cl₂'s fitted energy.", "Our list of phases has no other structure of this formula, so none was compared.", "In our tests on five chlorides and bromides, the gap in r²SCAN with a U was up to 1.5 eV too narrow.", "r²SCAN+U+rVV10 can choose the wrong magnetic order, or give one to a crystal that really has none."], "values": {"formation_energy_eV_per_atom": -1.123, "energy_above_hull_meV_per_atom": 13, "band_gap_eV": 1.78, "gap_is_direct": true, "least_direct_gap_eV": 1.78, "density_g_per_cm3": 4.06, "volume_Å3_per_atom": 26.87, "magnetic_order": "antiferromagnetic", "kind_of_order_is_decided_in_this_method": true, "net_moment_μB_per_formula_unit": 0.0, "dimensions_of_bonding": 3, "is_polar": false, "nearest_neighbours_Å": {"V–Cl": 2.49, "In–Cl": 3.0}, "neighbours": {"In": "6 Cl (2 at 3.00, 2 at 3.12 and 2 at 3.32 Å) and 1 In at 3.35 Å [2 more Cl at 3.76 Å]", "V": "6 Cl (2 at 2.49 and 4 at 2.52 Å) [VCl₆ octahedron]", "Cl1": "1 V at 2.49 Å and 4 In at 3.12 Å", "Cl2": "1 V at 2.52 Å and 4 In (2 at 3.00 and 2 at 3.32 Å)"}, "shortest_distances_of_other_pairs_Å": {"In–V": 3.83}, "lowest_mixture_of_other_formulas": [{"formula": "In7Cl9", "space_group": "Pa-3", "share_of_atoms": 0.646, "formation_energy_eV_per_atom": -1.074, "structure_is_from": "the Materials Project"}, {"formula": "VCl2", "space_group": "P-3m1", "share_of_atoms": 0.273, "formation_energy_eV_per_atom": -1.623, "structure_is_from": "the Materials Project"}, {"formula": "In", "share_of_atoms": 0.081}], "energy_above_that_mixture_meV_per_atom": 13}, "structure": {"cell": {"a": 8.114, "c": 8.979}, "sites": [["In", "8g", 0.146, 0.646, 0.25], ["V", "2a", 0, 0, 0], ["Cl", "4e", 0, 0, 0.2775], ["Cl", "8h", 0.1453, 0.2747, 0]], "relaxed_in": "r²SCAN+U+rVV10 (U = 1 eV on V)", "before_relaxation": {"source": "a calculated one from the Alexandria database", "space_group": "P4/mnc", "cell": {"a": 8.31, "c": 9.232}, "sites": [["In", "8g", 0.15, 0.65, 0.25], ["V", "2a", 0, 0, 0], ["Cl", "4e", 0, 0, 0.2687], ["Cl", "8h", 0.1393, 0.2674, 0]]}}, "notes_on_the_results": {"notes": ["Through its 6 Cl, In shares faces with 2 V, edges with 6 In, and corners with 6 In (In–Cl–In 167 to 171°). Through its 6 Cl, V shares faces with 8 In.", "The relaxed crystal is itself among the listed phases, one from Alexandria.", "The spins lie 7.3 Å or more apart and hardly couple, so they would be paramagnetic at all but the lowest temperatures.", "Occupations of the d shells' natural orbitals, out of 1 for each spin, with U = 1 eV on V: V, majority 0.98 × 3, 0.17, 0.16 and minority 0.13 × 2, 0.03 × 3.", "The band gap is direct, at Γ. The valence bands are as high at Z, to within 0.01 eV."]}, "run_times": {"relaxation_and_ground_state": ["The learned potential PET-OMat, first guess at the structure, which DFT may not use (22 atoms): 11 s on 4 vCPUs (Intel Xeon).", "r²SCAN+U+rVV10 single point, 3 runs (spin-polarised): from 5 s (22 atoms, 3×3×3 k-mesh) to 21 s (44 atoms, 8 k-points, light settings) on 16 vCPUs, summing to 34 s.", "r²SCAN+U+rVV10 single point, 2 runs (22 atoms, spin-polarised, light settings): 26 s (3×3×3 k-mesh) and 27 s (16 k-points) on 4 vCPUs (Intel Xeon).", "r²SCAN+U+rVV10 relaxation, 3 runs (22 atoms, spin-polarised): from 10 s to 45 s (both of those: 5×5×5 k-mesh, 2 steps) on 16 vCPUs, summing to 77 s.", "r²SCAN+U+rVV10 single point (22 atoms, 3×3×3 k-mesh, light settings): 58 s on 4 vCPUs (Intel Xeon).", "r²SCAN+U+rVV10 single point with band energies, 2 runs (22 atoms, 5×5×5 k-mesh, spin-polarised): 71 s (bands at 59 k-points) and 72 s (bands at 29 k-points) on 16 vCPUs (Intel Xeon).", "Together these used 76 vCPU-minutes."]}}